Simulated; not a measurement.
{"formula": "C2H5N4O3PZn", "space_group": "P2_1/c", "property": "electric field gradients and quadrupole couplings", "method": {"name": "r²SCAN+rVV10", "program": "dft", "known_error": "In our tests on 74 crystals, 83 quadrupole couplings of various elements lay typically 10% from the measured ones, and within 25% four times in five, though small ones can be far off."}, "notes": ["The gradients are for atoms at rest. Vzz is the tensor's principal value of largest size. A coupling is the size of eQVzz/h, for the isotope's tabulated quadrupole moment Q (Stone, IAEA, INDC(NDS)-0833, 2021). A site's number counts its element's sites in the structure's order.", "Our tests had no ²H, and no ¹⁴N in a molecule. Where water or a CH₃, NH₃ or NH₄ group turns, a measured coupling is an average, and can be far smaller.", "The remaining notes are on the crystal's structure and ground state.", "The gap in r²SCAN+rVV10 is typically 20 to 30% too narrow, by our tests."], "caution": "Some of these results are doubtful; see the notes after them.", "structure": {"cell": {"a": 9.785, "b": 7.895, "c": 9.186, "beta": 103.49}, "sites": [["Zn", "4e", 0.1791, 0.098, 0.4633], ["C", "4e", 0.3351, 0.6261, 0.5136], ["C", "4e", 0.4727, 0.2034, 0.4373], ["P", "4e", 0.0187, 0.1771, 0.7092], ["O", "4e", 0.0652, 0.204, 0.8782], ["O", "4e", 0.1269, 0.5964, 0.8341], ["O", "4e", 0.1298, 0.0751, 0.6534], ["N", "4e", 0.2372, 0.5502, 0.5684], ["N", "4e", 0.3498, 0.5858, 0.377], ["N", "4e", 0.3723, 0.1444, 0.4658], ["N", "4e", 0.4194, 0.7393, 0.6023], ["H", "4e", -0.008, 0.6632, 0.3589], ["H", "4e", 0.1677, 0.0295, 0.0022], ["H", "4e", 0.2199, 0.5851, 0.669], ["H", "4e", 0.273, 0.5177, 0.307], ["H", "4e", 0.4054, 0.663, 0.3241]], "relaxed_in": "r²SCAN+rVV10", "starting_structure": "a measured one from the Crystallography Open Database"}, "values": {"sites": {"Zn": {"Vzz_1e21_V_per_m2": -2.99, "asymmetry": 0.93, "isotope": "67Zn", "quadrupole_coupling_size_MHz": 8.81, "highest_NQR_line_MHz": 2.36}, "C1": {"Vzz_1e21_V_per_m2": 2.71, "asymmetry": 0.24}, "C2": {"Vzz_1e21_V_per_m2": -3.4, "asymmetry": 0.17}, "P": {"Vzz_1e21_V_per_m2": -1.45, "asymmetry": 0.76}, "O1": {"Vzz_1e21_V_per_m2": 8.0, "asymmetry": 0.6, "isotope": "17O", "quadrupole_coupling_size_MHz": 4.95, "highest_NQR_line_MHz": 1.4}, "O2": {"Vzz_1e21_V_per_m2": 8.39, "asymmetry": 0.33, "isotope": "17O", "quadrupole_coupling_size_MHz": 5.19, "highest_NQR_line_MHz": 1.53}, "O3": {"Vzz_1e21_V_per_m2": 8.52, "asymmetry": 0.49, "isotope": "17O", "quadrupole_coupling_size_MHz": 5.27, "highest_NQR_line_MHz": 1.52}, "N1": {"Vzz_1e21_V_per_m2": -7.05, "asymmetry": 0.4, "Vzz_axis": "at 87° to the line to its nearest atom, an H", "isotope": "14N", "quadrupole_coupling_size_MHz": 3.48, "highest_NQR_line_MHz": 2.96}, "N2": {"Vzz_1e21_V_per_m2": -7.65, "asymmetry": 0.38, "Vzz_axis": "at 82° to the line to its nearest atom, an H", "isotope": "14N", "quadrupole_coupling_size_MHz": 3.78, "highest_NQR_line_MHz": 3.2}, "N3": {"Vzz_1e21_V_per_m2": 2.01, "asymmetry": 0.36, "Vzz_axis": "at 87° to its shortest bond (to C)", "isotope": "14N", "quadrupole_coupling_size_MHz": 0.995, "highest_NQR_line_MHz": 0.837}, "N4": {"Vzz_1e21_V_per_m2": 7.45, "asymmetry": 0.09, "Vzz_axis": "at 30° to its shortest bond (to C)", "isotope": "14N", "quadrupole_coupling_size_MHz": 3.68, "highest_NQR_line_MHz": 2.85}, "H1": {"Vzz_1e21_V_per_m2": 1.72, "asymmetry": 0.02, "isotope": "2H", "quadrupole_coupling_size_MHz": 0.119, "highest_NQR_line_MHz": 0.09}, "H2": {"Vzz_1e21_V_per_m2": 3.15, "asymmetry": 0.19, "isotope": "2H", "quadrupole_coupling_size_MHz": 0.218, "highest_NQR_line_MHz": 0.174}, "H3": {"Vzz_1e21_V_per_m2": 3.25, "asymmetry": 0.17, "isotope": "2H", "quadrupole_coupling_size_MHz": 0.224, "highest_NQR_line_MHz": 0.178}, "H4": {"Vzz_1e21_V_per_m2": 3.09, "asymmetry": 0.2, "isotope": "2H", "quadrupole_coupling_size_MHz": 0.214, "highest_NQR_line_MHz": 0.171}, "H5": {"Vzz_1e21_V_per_m2": 3.46, "asymmetry": 0.17, "isotope": "2H", "quadrupole_coupling_size_MHz": 0.239, "highest_NQR_line_MHz": 0.19}}}, "ground_state": {"method": "r²SCAN+rVV10", "program": "dft", "energy_above_hull_meV_per_atom": 119, "magnetic_order": "none"}, "notes_on_the_results": {"notes": ["By Löwdin's projections, N1's p orbital along the axis of Vzz holds 1.64 electrons, and the two across it 1.29 each on average; N2's p orbital along the axis of Vzz holds 1.67 electrons, and the two across it 1.29 each on average; N4's p orbital along the axis of Vzz holds 1.11 electrons, and the two across it 1.49 each on average. These counts move charge from anions to cations, so they compare only between sites with like neighbours, and to about 0.03 electron. In our tests such counts followed large changes of a gradient, but not always those of about 10%.", "Where the asymmetry is near 1, Vzz's sign and axis say little."]}, "run_times": {"this_property": ["r²SCAN+rVV10 single point with electric field gradients (64 atoms, 60 k-points): 28 s on 16 vCPUs (AMD EPYC).", "r²SCAN+rVV10 single point (64 atoms, 60 k-points): 48 s on 16 vCPUs (AMD EPYC).", "Together these used 20 vCPU-minutes."]}}